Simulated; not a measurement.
{"formula": "In6WO12", "space_group": "R-3", "property": "point defect", "of": {"defect": "interstitial H"}, "method": {"name": "r²SCAN supercell at one k-point, searched from several starting structures in PBEsol, corrected for its size, and set against HSE06's band edges, with the energies of the states that are stable or nearly so from a larger supercell of 152 atoms", "program": "VASP 6.6.1, with our DFT code for the band edges and the permittivity, and pydefect 0.10.1 for the correction", "known_error": "This sort of defect wasn't checked systematically, but donors' levels deeper than 0.1 eV were 0.4 eV from measured ones on average, and anion vacancies' 0.6 eV; formation energies were 0.5 eV off for Schottky and Frenkel pairs, nearly all in halides, and a like calculation of neutral oxygen vacancies was 0.8 eV off; those tests had no larger supercell."}, "notes": ["Charges from +1 to −1 were calculated, in a supercell of 76 atoms whose images lie 9.5 Å apart. There, at one mean-value k-point, away from Γ, VASP relaxed 23 defect structures with PBEsol, and then, with r²SCAN, the best at each charge that the defect held. A relaxation stops, often at its first step in the second functional, once it is predicted to gain under 4 meV more in the first or 8 meV in the second, and that gain is counted. One that runs out of steps may have up to 50 meV left. The size correction (after Kumagai and Oba) uses a static permittivity of 18 to 45 by axis.", "Only its likeliest places were calculated, so a lower one may have been missed. Only the nearest neighbours are listed, so longer bonds may be left out. In such a compound of W, HSE06's gap may be too wide as well as too narrow, and the levels' depths err with it. The edges' error also passes into the formation energies of charged states, and of those with a shallow or localised carrier.", "The remaining notes are on the crystal's structure and ground state.", "The gap in r²SCAN is typically 20 to 30% too narrow, by our tests."], "values": {"host_band_gap_eV": 3.7, "stable_charges": [1, 0], "further_charges_may_be_stable": true, "transition_levels": [{"charges": "+1/0", "above_valence_band_eV": 3.53, "below_conduction_band_eV": 0.17, "kind": "electron localised at the defect"}], "formation_energy_with_fermi_level_at_valence_band_top_eV": {"+1": -2.25, "0": 1.28, "-1": 5.54}, "formation_energy_with_fermi_level_in_mid_gap_eV": -0.41, "growth_for_these_energies": {"favours_the_defect": "most", "chemical_potentials_from_elements_at_0_K_eV": {"H": -0.71}, "in_equilibrium_with": ["H₂ gas at 1000 K and 1 bar"]}, "unpaired_electrons": {"+1": 0, "0": 1}, "capture_of_a_carrier": {"charge_before": 0, "captures": "hole", "zero_phonon_line_eV": 3.53, "relaxation_energy_eV": 0.95, "mean_phonon_energy_meV": 70, "huang_rhys_factor": 13.6, "classical_barrier_to_nonradiative_capture_eV": 1.77, "emission_peak_if_radiative_eV": 2.59, "emission_width_at_300_K_eV": 0.65}}, "structure": {"cell": {"a": 9.517, "c": 8.951}, "sites": [["In", "18f", 0.0331, 0.2492, 0.6442], ["W", "3a", 0, 0, 0], ["O", "18f", 0.0167, 0.1766, 0.8813], ["O", "18f", 0.0193, 0.2186, 0.3945]], "relaxed_in": "r²SCAN", "starting_structure": "a measured one from the Crystallography Open Database"}, "ground_state": {"method": "r²SCAN", "program": "our DFT code", "energy_above_hull_meV_per_atom": 7, "magnetic_order": "none"}, "notes_on_the_results": {"notes": ["Aligned by the mean electrostatic potential, HSE06's valence-band top lies 0.75 eV below r²SCAN's, and its conduction-band bottom 0.24 eV above r²SCAN's, whose gap is 2.71 eV with the supercell's settings. These values leave out spin–orbit coupling, which hardly changes the ground state's gap. Unless it is said below, a deep level stays put while those edges move, so its depth changes by that edge's shift.", "With r²SCAN, VASP also relaxed the states that are stable or nearly so in a larger supercell, of 152 atoms whose images lie 12.5 Å apart, and corrected them likewise. That changed their energies by +0.04 eV at +1 and −0.03 eV at 0 with the electron trapped. The results include those changes, while the structures, the relaxation that follows a capture and any other state's energy are the first cell's. Counting from the valence-band top, the first cell alone gave (+1/0) at 3.60 eV.", "At the level (+1/0) the electron is localised on a single W (one with 6 O neighbours). Its energy is taken from the orbital that it fills, in the distorted cell with that orbital empty, since r²SCAN would spread it out, and moves with the conduction-band bottom from r²SCAN to HSE06. It isn't known whether the defect can turn negative, since no starting structure put a second electron into the first one's distortion.", "At a charge of +1, it has 1 O at 0.98 Å. At a charge of 0 the defect has the localised electron. 70% of its orbital is on one W. The W's 6 bonds to O, of 1.82 to 2.15 Å, change by between −0.01 and +0.11 Å.", "At a charge of −1 it or the atoms near it can rearrange, but the best such structure that was found misses being stable by 0.56 eV where it comes nearest: it has 1 W at 1.68 Å.", "At a charge of 0 the defect can capture a hole from the valence-band top, which frees 3.53 eV. The atoms then move, by 2.6 amu^½ Å in mass-weighted distance, and give 0.95 eV to phonons, so the emission peaks at 2.59 eV. Of that relaxation, 0.31 eV is the correction for the cell's size, mostly for the ions' polarisation beyond it. The motion and its forces are only those within the cell. By the forces that set off that motion, the phonons' mean energy is 70 meV, and so the Huang–Rhys factor is 14. That makes the band 0.60 eV wide at half its height in the cold, and 0.65 eV at 300 K. The two states' parabolas cross 1.8 eV up, which is the classical barrier to capture without light. Any error in HSE06's gap passes into these energies. Stiff modes rule the phonons' mean energy, so the Huang–Rhys factor is a lower bound. The hole is taken from its band's edge, though by this method it first traps itself in this crystal, by 0.78 eV, which would lower the zero-phonon line by as much. In our tests in GaN, this method's emission peaks were 0.15 to 0.9 eV too low.", "H₂ is taken as no richer than at 1000 K and 1 bar, and all else is at 0 K. Steam and hydrogen's other gaseous compounds are counted only as solids at 0 K, so in a crystal that hydrogen reduces easily the true formation energy is higher. With the Fermi level less than 2.25 eV above the valence-band top its energy is below zero, so it would form until it had pushed the Fermi level back."]}, "run_times": {"this_property": ["Our DFT code, r²SCAN single point (19 atoms, 54 k-points): 5 s on 4 vCPUs (Intel Xeon 6975P-C).", "Our DFT code, HSE06 single point with band energies (19 atoms, 54 k-points, bands at 2 k-points): 58 s on 16 vCPUs (AMD EPYC).", "Our DFT code, r²SCAN single point with band energies (19 atoms, 100 k-points, bands at 4 k-points): 14 s on 4 vCPUs (Intel Xeon Platinum 8488C).", "Our DFT code, r²SCAN DFPT Γ-point phonons, permittivity and Born charges with their ground state (19 atoms, 81 k-points, further k-points of its own for the field's response): 52 s on 16 vCPUs (AMD EPYC).", "pydefect, finite-size charge corrections, 30 runs: 2 to 3 s each on 4 vCPUs (Intel Xeon), summing to 65 s.", "Its runs, timed or not, include those on the perfect crystal, and any on an element, but not those behind its hull of competing phases."]}}